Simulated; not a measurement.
{"formula": "Y2IrSn6", "space_group": "Cmmm", "property": "orbital make-up of the electronic states", "method": {"name": "r²SCAN, with Löwdin's projections of the states", "program": "our DFT code", "known_error": "In our tests on 61 crystals, our DFT code and VASP agreed within 0.05 eV on a centre and 1 point on a share nine times in ten, but another choice of orbitals often changes a share by 10 to 60% of itself, and typically moves a centre by 0.1 eV, or by 0.3 for an early metal's d and 0.7 for a metal's p."}, "notes": ["Our DFT code projects the states on free atoms' orbitals, made orthogonal by Löwdin's method, and our own script averages over energy, so counts and shares are approximate.", "A shell's centre is the mean energy of the middle 80% of its filled states, over all its element's atoms, and its marks are the means around their 10% and 90% points. Its count includes its share of the bonds, so a formally empty shell has one too.", "Energies are from the Fermi level, and states are counted down to −12 eV, or −17 for Y 4d, Sn 5s and Sn 5p. A shell may have gaps between its marks, so its centre is a mean and needn't be a level. Weight in a distant band can pull a mark far out, and the centre too.", "Densities of states are of both spins, and are converged to about 5%, except beside narrow peaks and in dips. Those at the Fermi level are averaged over about 0.1 eV, so beside a steep edge they take in its tail.", "The rest of the states lies in shells that aren't named, such as most elements' outer s, or in no orbital, as between the atoms. Most metals' empty p shells aren't projected on, so their neighbours' counts and shares take in part of that weight.", "The d shell of Y is wide enough to take in part of the neighbours' states, so its weight in the filled states and at the Fermi level can be too high.", "These states are calculated without spin–orbit coupling, which would split Ir 5d and Sn 5p.", "The remaining notes are on the crystal's structure and ground state.", "r²SCAN puts grey tin, the reference for Sn, about 0.1 eV per atom too far below white tin, the metal (against the real difference in Mehl et al., arXiv:2010.07168). So a metal's formation energy can be about 0.1 eV too high for each Sn atom, as our fit to measured intermetallics also finds, with a wide scatter. That changes its energy above the hull only where elemental Sn is a competing phase."], "structure": {"cell": {"a": 4.346, "b": 23.226, "c": 4.45}, "sites": [["Y", "4i", 0, 0.1774, 0], ["Ir", "2c", 0.5, 0, 0.5], ["Sn", "4i", 0, 0.4305, 0], ["Sn", "4j", 0, 0.0714, 0.5], ["Sn", "4j", 0, 0.2928, 0.5]], "relaxed_in": "r²SCAN", "starting_structure": "a calculated one, made by putting other elements into a structure from the Materials Project or the Crystallography Open Database and relaxing it with the learned potential PET-OMat"}, "values": {"filled_shells": {"Y 4d": {"electrons_per_atom": 2.2, "centre_eV": -2.1, "lower_mark_eV": -6.8, "upper_mark_eV": -0.4}, "Ir 5d": {"electrons_per_atom": 8.2, "centre_eV": -2.69, "lower_mark_eV": -5.1, "upper_mark_eV": -1.0}, "Sn 5s": {"electrons_per_atom": 1.4, "centre_eV": -7.35, "lower_mark_eV": -9.8, "upper_mark_eV": -2.8}, "Sn 5p": {"electrons_per_atom": 2.6, "centre_eV": -2.95, "lower_mark_eV": -7.4, "upper_mark_eV": -0.7}}, "states_at_the_fermi_level_per_eV_per_atom": 0.39, "mean_states_per_eV_per_atom_in_ranges_from_the_fermi_level": {"−1.5 to 0 eV": 0.59, "−0.3 to 0 eV": 0.47, "0 to 0.3 eV": 0.35, "0 to 1.5 eV": 0.33}, "shares_at_the_fermi_level_percent": {"Sn 5p": 51, "Y 4d": 29, "Ir 5d": 9, "Sn 5s": 7, "the rest": 4}, "states_at_the_fermi_level_per_eV_per_atom_of_its_element": {"Y 4d": 0.51, "Ir 5d": 0.32, "Sn 5s": 0.04, "Sn 5p": 0.3}}, "ground_state": {"method": "r²SCAN", "program": "our DFT code", "energy_above_hull_meV_per_atom": 46, "magnetic_order": "none"}, "notes_on_the_results": {"notes": ["Within 1.5 eV of the Fermi level the density of states, per eV and atom and averaged over about 0.1 eV, is highest (0.79) at the lower end of that range. Within 1.5 eV of the Fermi level it is lowest (0.22) at +0.90 eV."]}, "run_times": {"this_property": ["Our DFT code, r²SCAN single point with density of states (9 atoms, 8×8×8 k-mesh, 15×15×15 k-mesh for the density of states): 53 s on 16 vCPUs (AMD EPYC)."]}}